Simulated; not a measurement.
{"formula": "Ni2NbBO6", "space_group": "Pnma", "property": "a calculation that gave no result", "of": {"calculation": "magnetocrystalline anisotropy", "settings": {"functional": "r2SCAN", "self-consistent": false}}, "method": {"name": "magnetocrystalline anisotropy, for the crystal as relaxed in r²SCAN+U (U = 2.4 eV on Ni)", "program": "dft"}, "notes": ["The remaining notes are on the crystal's structure and ground state.", "In our tests on oxides of divalent Mn or Ni, the gap in r²SCAN with a U was mostly too narrow, by up to 1.8 eV.", "r²SCAN+U can choose the wrong magnetic order, or give one to a crystal that really has none."], "structure": {"cell": {"a": 10.091, "b": 8.633, "c": 4.496}, "sites": [["Ni", "8d", 0.1354, 0.0701, 0.0207], ["Nb", "4c", 0.4195, 0.25, 0.0251], ["B", "4c", 0.2261, 0.25, 0.5909], ["O", "4c", 0.0844, 0.25, 0.7168], ["O", "4c", 0.2271, 0.25, 0.2721], ["O", "8d", 0.0393, 0.5836, 0.7587], ["O", "8d", 0.2081, 0.6158, 0.2404]], "relaxed_in": "r²SCAN+U (U = 2.4 eV on Ni)", "starting_structure": "a measured one from the Crystallography Open Database"}, "ground_state": {"method": "r²SCAN+U", "program": "dft", "energy_above_hull_meV_per_atom": 0, "magnetic_order": "antiferromagnetic"}, "notes_on_the_results": {"notes": ["The anisotropy is not settled, since the spins' response to spin–orbit coupling comes out unstable. An unstable response may be the method's fault, or the calculated collinear order may be no minimum."]}, "run_times": {"this_calculation": ["r²SCAN single point with force-theorem magnetic anisotropy, stopped by an error, 3 runs (40 atoms, 45 k-points, spin-polarised): 78 s to 3.5 min each on 16 vCPUs (AMD EPYC), summing to 6.2 min."]}}